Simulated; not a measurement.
{"formula": "Cs2Sc2Bi2S", "space_group": "I4/mmm", "property": "relaxed structure and formation energy", "method": {"name": "r²SCAN+rVV10", "program": "dft"}, "notes": ["A learned potential took the relaxation's first steps, and DFT finished it. No distortion of lower symmetry was looked for, except any that an order of spins or orbitals brings, so the crystal may be unstable against one.", "The values with spin–orbit coupling rest on a further run, with no atom moved. All the others leave it out.", "The hull is built from a list of measured and predicted phases of these elements, in the same method. Most of those were relaxed by a learned potential and then loosely by DFT, which in a few left the potential's cell as it was.", "In our tests the cohesive energies of 22 transition metals missed by 0.4 eV per atom on average, and a compound carries its elements' errors in proportion.", "Without spin–orbit coupling, which lowers free atoms of Tl, Pb, Bi and Po, the cohesive energy is too high.", "Our list of phases has no other structure of this formula, so none was compared."], "values": {"formation_energy_eV_per_atom": -1.17, "energy_above_hull_meV_per_atom": 0, "cohesive_energy_eV_per_atom": 3.76, "band_gap_eV": 0.0, "states_at_fermi_level_per_eV_per_atom": null, "unenhanced_sommerfeld_coefficient_mJ_per_K2_per_mol_of_atoms": null, "density_g_per_cm3": 5.54, "volume_Å3_per_atom": 34.5, "magnetic_order": "none", "formation_energy_with_spin_orbit_eV_per_atom": -1.165, "band_gap_with_spin_orbit_eV": 0.0, "states_at_fermi_level_with_spin_orbit_per_eV_per_atom": null, "dimensions_of_bonding": 3, "is_polar": false, "nearest_neighbours_Å": {"Sc–S": 2.49, "Sc–Bi": 3.17, "Cs–S": 3.53}, "neighbours": {"Cs": "1 S at 3.53 Å and 5 Bi (4 at 3.86 and 1 at 4.23 Å)", "Sc": "2 S at 2.49 Å (180° apart), 4 Bi at 3.17 Å and 4 Sc at 3.52 Å", "Bi": "4 Sc at 3.17 Å, 5 Cs (4 at 3.86 and 1 at 4.23 Å) and 1 Bi at 3.92 Å", "S": "4 Sc at 2.49 Å and 2 Cs at 3.53 Å [SSc₄Cs₂ octahedron]"}, "lowest_mixture_of_other_formulas": [{"formula": "Cs3ScBi2", "space_group": "Ibam", "share_of_atoms": 0.429, "formation_energy_eV_per_atom": -0.679, "structure_is_by_analogy": true}, {"formula": "CsScS2", "space_group": "P6_3/mmc", "share_of_atoms": 0.286, "formation_energy_eV_per_atom": -2.014, "structure_is_by_analogy": true}, {"formula": "ScBi", "space_group": "P6_3/mmc", "share_of_atoms": 0.286, "formation_energy_eV_per_atom": -0.864, "structure_is_from": "our own calculations"}], "energy_above_that_mixture_meV_per_atom": -57}, "structure": {"cell": {"a": 4.984, "c": 19.441}, "sites": [["Cs", "4e", 0, 0, 0.1816], ["Sc", "4c", 0, 0.5, 0], ["Bi", "4e", 0, 0, 0.3992], ["S", "2a", 0, 0, 0]], "relaxed_in": "r²SCAN+rVV10", "before_relaxation": {"source": "a calculated one from the Alexandria database", "space_group": "I4/mmm", "cell": {"a": 5.022, "c": 20.156}, "sites": [["Cs", "4e", 0, 0, 0.1767], ["Sc", "4c", 0, 0.5, 0], ["Bi", "4e", 0, 0, 0.4016], ["S", "2a", 0, 0, 0]]}}, "notes_on_the_results": {"notes": ["The crystal's strongest bonds, judged by their lengths, formed layers before its relaxation, and now form a three-dimensional network. A bond that joins them, Cs–Bi, has shortened from 4.53 to 4.23 Å.", "The formation energy is relative to bcc Cs, hcp Sc (ferromagnetic in r²SCAN+rVV10, unlike the real metal; the moments lower that metal by about 40 meV per Sc atom), rhombohedral Bi and orthorhombic S₈.", "The relaxed crystal is itself among the listed phases, one from Alexandria.", "No moments survive from a start with parallel spins.", "It has no gap, as the valence and conduction bands overlap, by at least 0.28 eV.", "With spin–orbit coupling any gap is at most 0.03 eV.", "No value is given for the states at the Fermi level or the Sommerfeld coefficient, since the states vary too steeply with energy there for an average to describe them."], "on_the_method": {"known_error": "On compounds with a large volume per atom in our tests, it missed measured formation enthalpies by 0.06 eV per atom and volumes by 1.7% on average. Its competing phases and elements may have used any of our builds. Put on one zero, their energies agreed within 0.13 meV per atom in nine of ten, but about one magnetic run in fifty ended in another state."}}, "run_times": {"relaxation_and_ground_state": ["The learned potential PET-MAD, first guess at the structure, which DFT may not use (7 atoms): 18 s on 4 vCPUs (Intel Xeon).", "r²SCAN+rVV10 single point, 4 runs (7 atoms): from 10 s (147 k-points, light settings) to 20 s (392 k-points) on 4 vCPUs (Intel Xeon), summing to 62 s.", "r²SCAN+rVV10 relaxation (7 atoms, 144 k-points, 6 steps): 11 s on 16 vCPUs (Intel Xeon).", "r²SCAN+rVV10 single point with band energies, 2 runs (7 atoms, 243 k-points): 4 s (bands at 127 k-points) and 15 s (bands at 285 k-points) on 16 vCPUs.", "r²SCAN+rVV10 single point with band energies, 2 runs (7 atoms, 243 k-points): 16 s (bands at 23 k-points) and 23 s (bands at 21 k-points) on 4 vCPUs (Intel Xeon).", "r²SCAN+rVV10 single point with density of states (7 atoms, 72 k-points, 576-point k-mesh for the density of states): 20 s on 4 vCPUs (Intel Xeon).", "r²SCAN+rVV10+SOC single point with density of states (7 atoms, 72 k-points, 576-point k-mesh for the density of states): 55 s on 16 vCPUs (Intel Xeon).", "r²SCAN+rVV10+SOC single point with band energies (7 atoms, 72 k-points, bands at 12 k-points): 8 s on 16 vCPUs (Intel Xeon).", "Together these used 34 vCPU-minutes."]}}